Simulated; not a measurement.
{"formula": "YPdZn", "space_group": "Pnma", "property": "orbital make-up of the electronic states", "method": {"name": "r²SCAN, with Löwdin's projections of the states", "program": "our DFT code", "known_error": "In our tests on 61 crystals, our DFT code and VASP agreed within 0.05 eV on a centre and 1 point on a share nine times in ten, but another choice of orbitals often changes a share by 10 to 60% of itself, and typically moves a centre by 0.1 eV, or by 0.3 for an early metal's d and 0.7 for a metal's p."}, "notes": ["Our DFT code projects the states on free atoms' orbitals, made orthogonal by Löwdin's method, and our own script averages over energy, so counts and shares are approximate.", "A shell's centre is the mean energy of the middle 80% of its filled states, over all its element's atoms, and its marks are the means around their 10% and 90% points. Its count includes its share of the bonds, so a formally empty shell has one too.", "In our tests against measurement (in arXiv:1505.05245 and arXiv:2007.11150), r²SCAN put the d states of Zn and Cd 1.6 to 3.2 eV too high.", "Energies are from the Fermi level, and states are counted down to −12 eV, or −17 for Y 4d and Zn 3d. A shell may have gaps between its marks, so its centre is a mean and needn't be a level. Weight in a distant band can pull a mark far out, and the centre too.", "Densities of states are of both spins, and are converged to about 5%, except beside narrow peaks and in dips. Those at the Fermi level are averaged over about 0.1 eV, so beside a steep edge they take in its tail.", "The rest of the states lies in shells that aren't named, such as most elements' outer s, or in no orbital, as between the atoms. Most metals' empty p shells aren't projected on, so their neighbours' counts and shares take in part of that weight.", "The d shell of Y is wide enough to take in part of the neighbours' states, so its weight in the filled states and at the Fermi level can be too high."], "structure": {"cell": {"a": 6.978, "b": 4.13, "c": 8.08}, "sites": [["Y", "4c", 0.0444, 0.25, 0.1908], ["Pd", "4c", 0.2549, 0.25, 0.8836], ["Zn", "4c", 0.1387, 0.25, 0.5656]], "relaxed_in": "r²SCAN", "starting_structure": "a calculated one from the Materials Project"}, "values": {"filled_shells": {"Y 4d": {"electrons_per_atom": 2.2, "centre_eV": -2.36, "lower_mark_eV": -5.3, "upper_mark_eV": -0.3}, "Pd 4d": {"electrons_per_atom": 9.4, "centre_eV": -3.53, "lower_mark_eV": -4.5, "upper_mark_eV": -2.7}, "Zn 3d": {"electrons_per_atom": 10.0, "centre_eV": -7.29, "lower_mark_eV": -7.4, "upper_mark_eV": -7.1}}, "states_at_the_fermi_level_per_eV_per_atom": 0.47, "mean_states_per_eV_per_atom_in_ranges_from_the_fermi_level": {"−1.5 to 0 eV": 0.4, "−0.3 to 0 eV": 0.58, "0 to 0.3 eV": 0.42, "0 to 1.5 eV": 0.64}, "shares_at_the_fermi_level_percent": {"Y 4d": 54, "Pd 4d": 8, "the rest": 37}, "states_at_the_fermi_level_per_eV_per_atom_of_its_element": {"Y 4d": 0.75, "Pd 4d": 0.12, "Zn 3d": 0.007}}, "ground_state": {"method": "r²SCAN", "program": "our DFT code", "energy_above_hull_meV_per_atom": 0, "magnetic_order": "none"}, "notes_on_the_results": {"notes": ["Within 1.5 eV of the Fermi level the density of states, per eV and atom and averaged over about 0.1 eV, is highest (1.04) at +1.05 eV. Within 1.5 eV of the Fermi level it is lowest (0.25) at −1.40 eV."]}, "run_times": {"this_property": ["Our DFT code, r²SCAN single point with density of states (12 atoms, 225 k-points, 1,280-point k-mesh for the density of states): 23 s on 16 vCPUs (AMD EPYC)."]}}